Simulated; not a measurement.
{"formula": "La6Pd2Ga", "space_group": "Immm", "property": "relaxed structure and formation energy", "method": {"name": "r²SCAN", "program": "dft", "known_error": "On alloys and other crystals with few anions or none in our tests, it missed measured formation enthalpies by 0.05 eV per atom and volumes by 1.5% on average. Its competing phases and elements may have used any of our builds. Put on one zero, their energies agreed within 0.13 meV per atom in nine of ten, but about one magnetic run in fifty ended in another state."}, "notes": ["A learned potential took the relaxation's first steps, and DFT finished it. No distortion of lower symmetry was looked for, except any that an order of spins or orbitals brings, so the crystal may be unstable against one.", "The hull is built from a list of measured and predicted phases of these elements, in the same method. Most of those were relaxed by a learned potential and then loosely by DFT, which in a few left the potential's cell as it was.", "In our tests the cohesive energies of 22 transition metals missed by 0.4 eV per atom on average, and a compound carries its elements' errors in proportion.", "The states at the Fermi level are averaged over about 0.1 eV.", "A label such as La1 counts that element's sites, in the structure's order.", "The formation energy is relative to double hcp La, fcc Pd (ferromagnetic in r²SCAN, unlike the real metal; the moments lower that metal by about 10 meV per Pd atom) and α-Ga.", "Our list of phases has no other structure of this formula, so none was compared."], "caution": "Some of these results are doubtful; see the notes after them.", "structure": {"cell": {"a": 9.682, "b": 10.563, "c": 10.694}, "sites": [["La", "8l", 0, 0.3156, 0.2442], ["La", "8m", 0.1926, 0, 0.1598], ["La", "8n", 0.2847, 0.3317, 0], ["Pd", "4g", 0, 0.1988, 0], ["Pd", "4i", 0, 0, 0.3628], ["Ga", "2b", 0, 0.5, 0.5], ["Ga", "2d", 0.5, 0, 0.5]], "relaxed_in": "r²SCAN", "before_relaxation": {"source": "a calculated one from the Alexandria database", "space_group": "Immm", "cell": {"a": 9.783, "b": 10.335, "c": 10.715}, "sites": [["La", "8l", 0, 0.3098, 0.2435], ["La", "8m", 0.2016, 0, 0.1685], ["La", "8n", 0.2815, 0.325, 0], ["Pd", "4g", 0, 0.1573, 0], ["Pd", "4i", 0, 0, 0.367], ["Ga", "2b", 0, 0.5, 0.5], ["Ga", "2d", 0.5, 0, 0.5]]}}, "values": {"formation_energy_eV_per_atom": -0.514, "energy_above_hull_meV_per_atom": 44, "cohesive_energy_eV_per_atom": 4.36, "band_gap_eV": 0.0, "states_at_fermi_level_per_eV_per_atom": 0.92, "unenhanced_sommerfeld_coefficient_mJ_per_K2_per_mol_of_atoms": 2.17, "density_g_per_cm3": 6.78, "volume_Å3_per_atom": 30.38, "magnetic_order": "none", "dimensions_of_bonding": 3, "is_polar": false, "nearest_neighbours_Å": {"La–Pd": 2.86, "Pd–Ga": 3.18, "La–Ga": 3.26}, "neighbours": {"La1": "2 Pd at 2.89 and 3.57 Å, 2 Ga at 3.26 and 3.36 Å and 9 La at 3.70 to 3.92 Å", "La2": "3 Pd (1 at 2.86 and 2 at 3.29 Å), 10 La at 3.42 to 4.06 Å and 1 Ga at 3.43 Å", "La3": "3 Pd (1 at 3.09 and 2 at 3.11 Å), 2 Ga at 3.28 and 4.08 Å and 10 La at 3.56 to 4.17 Å", "Pd1": "8 La (2 at 2.89, 2 at 3.09 and 4 at 3.29 Å) and 1 Ga at 3.18 Å", "Pd2": "8 La (2 at 2.86, 4 at 3.11 and 2 at 3.57 Å) and 1 Pd at 2.93 Å", "Ga1": "12 La (4 at 3.36, 4 at 3.43 and 4 at 4.08 Å) [icosahedron]", "Ga2": "2 Pd at 3.18 Å and 8 La (4 at 3.26 and 4 at 3.28 Å)"}, "lowest_mixture_of_other_formulas": [{"formula": "La7Pd3", "space_group": "P6_3mc", "share_of_atoms": 0.648, "formation_energy_eV_per_atom": -0.534, "structure_is_from": "the Materials Project"}, {"formula": "La5Ga3", "space_group": "P4/ncc", "share_of_atoms": 0.296, "formation_energy_eV_per_atom": -0.557, "structure_is_from": "the Materials Project"}, {"formula": "LaPd", "space_group": "Cmcm", "share_of_atoms": 0.056, "formation_energy_eV_per_atom": -0.844, "structure_is_from": "the Materials Project"}], "energy_above_that_mixture_meV_per_atom": 44}, "notes_on_the_results": {"notes": ["The crystal's relaxation moved far from the starting structure.", "No lower state came from starting with parallel or opposed spins."]}, "run_times": {"relaxation_and_ground_state": ["The learned potential PET-MAD, first guess at the structure, which DFT may not use (18 atoms): 14 s on 4 vCPUs (AMD EPYC).", "r²SCAN single point, 2 runs (18 atoms): 58 s (72 k-points, light settings) and 90 s (3×3×3 k-mesh, spin-polarised) on 4 vCPUs (Intel Xeon).", "r²SCAN single point, 18 runs: from 13 s to 2.1 min (both of those: 18 atoms, 72 k-points, spin-polarised, light settings) on 16 vCPUs, summing to 13 min.", "r²SCAN relaxation (18 atoms, 72 k-points, 8 steps): 74 s on 16 vCPUs (Intel Xeon).", "r²SCAN single point with band energies (18 atoms, 96 k-points, bands at 90 k-points): 49 s on 16 vCPUs (Intel Xeon).", "Together these used 4.2 vCPU-hours."]}}